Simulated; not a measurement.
{"formula": "Pb2YUS6", "space_group": "R3", "property": "refractive index and optical absorption", "method": {"name": "r²SCAN+rVV10 by independent particles, moved to HSE06's gap, without excitons, local fields, phonons or spin–orbit coupling", "program": "dft", "known_error": "We have no test on magnets, and in our tests on 54 other crystals with direct gaps over 1.2 eV, it missed the refractive index measured below the gap by 3% on average."}, "notes": ["In a magnet one shift for all transitions is crude, and those within an ion's own shell, which colour many such crystals, are missing. With Pb and uranium, spin–orbit coupling could lower the edge by anything from almost nothing to about 1.2 eV, and no value from this spectrum is corrected for that. If p, d or f levels of Pb and uranium form a band edge, spin–orbit coupling mixes them, which can brighten a weak or forbidden transition, though not one that parity forbids, and can shrink the spread between polarisations. r²SCAN+rVV10 misplaces the f levels of uranium, so the transitions from or to them are unreliable.", "Spin–orbit coupling, which is left out, splits a partly filled f shell, and may change the gap and this spectrum markedly.", "The onsets share the error of HSE06's gap. We have no test on such magnets, and in our tests on four magnetic dioxides of actinides HSE06 missed the measured gap by 0.3 eV on average.", "The remaining notes are on the crystal's structure and ground state.", "A partly filled 5f shell has several states in r²SCAN, and a calculation can end in one that is up to 0.1 eV per atom above the lowest, with another gap and another ranking of the magnetic orders.", "The ground state's moments on uranium are the spins alone, without the orbital moments that spin–orbit coupling brings. The real moments on uranium, and their order, may be quite different, or they may vanish.", "r²SCAN puts the filled 5f levels of uranium too high and the empty ones too low, so the real gap may be much wider than r²SCAN's.", "With spin–orbit coupling a gap in r²SCAN+rVV10 is usually too narrow, so it needn't be nearer the real one than the gap without.", "r²SCAN+rVV10 can choose the wrong magnetic order, or give one to a crystal that really has none."], "structure": {"cell": {"a": 7.153, "c": 17.985}, "sites": [["Pb", "3a", 0, 0, 0], ["Pb", "3a", 0, 0, 0.4968], ["Y", "3a", 0, 0, 0.2091], ["U", "3a", 0, 0, 0.7061], ["S", "9b", 0.0665, 0.3393, 0.7814], ["S", "9b", 0.069, 0.7121, 0.2829]], "relaxed_in": "r²SCAN+rVV10", "starting_structure": "a calculated one from the Alexandria database"}, "values": {"refractive_index_at_long_wavelengths": 2.69, "electronic_permittivity": 7.22, "refractive_index_at_589_nm": 2.97, "refractive_index_at_589_nm_by_polarisation": {"across c": 3.01, "along c": 2.87}, "birefringence_at_long_wavelengths": 0.095, "birefringence_at_589_nm": 0.138, "abbe_number": null, "onset_of_direct_absorption_at_1_per_μm_eV": 2.46, "onset_above_band_gap_eV": 0.28, "onset_of_direct_absorption_at_10_per_μm_eV": 2.68, "direct_absorption_at_589_nm_per_μm": 0, "efficiency_of_an_ideal_solar_cell_0.5_μm_thick_by_direct_absorption_percent": 11.8}, "ground_state": {"method": "r²SCAN+rVV10", "program": "dft", "energy_above_hull_meV_per_atom": 44, "magnetic_order": "antiferromagnetic"}, "notes_on_the_results": {"notes": ["Every transition is moved up by 0.94 eV, which makes the least direct gap 2.35 eV, as in HSE06. The band gap in HSE06 is 2.18 eV, and without phonons nothing is absorbed between the two.", "The transition across r²SCAN+rVV10's least direct gap is forbidden or nearly so: its Kane energy 2|p|²/m is under 0.01 eV. The first transition at that point whose mean Kane energy is 1 eV or more lies 2.41 eV higher.", "Some polarisation reaches 1 per μm at 2.42 eV, and at 2.60 eV all of them do, a spread of 0.19 eV. By axis, it is first reached at 2.42 eV across c and 2.60 eV along c. In between, the strongest absorption falls back to 1.3 per μm, at 2.54 eV.", "Up to 9 eV, the mean ε₂, smoothed by 0.1 eV, has a peak of 13 at 5.3 eV.", "The mean index rises by 0.4358 from 656 to 486 nm, for an Abbe number of 4.5, which doesn't count, since the crystal absorbs at or near those wavelengths.", "Sunlight (AM1.5G) offers 11.1 mA/cm² above the band gap of 2.18 eV, of which a film 500 nm thick on a mirror, with no reflection at its front, absorbs 6.9 by direct transitions. With only the radiative loss of a perfect absorber with that gap, a film's efficiency would be 11.8%.", "The remaining notes are on the crystal's structure and ground state.", "The spins lie 7.2 Å or more apart and hardly couple, so they would be paramagnetic at all but the lowest temperatures."]}, "run_times": {"this_property": ["HSE06 single point with band energies (20 atoms, 16 k-points, bands at 2 k-points, spin-polarised): 5.7 min on 16 vCPUs (Intel Xeon).", "HSE06 single point with band energies (20 atoms, 16 k-points, bands at 2 k-points, spin-polarised): 4.8 min on 32 vCPUs (Intel Xeon).", "PBEsol+U single point, 2 runs (20 atoms, 4 k-points, spin-polarised): 16 s each on 4 vCPUs (Intel Xeon).", "PBEsol+U search for the lowest filling of the orbitals (20 atoms, 4 k-points, spin-polarised, light settings): 23 s on 4 vCPUs (Intel Xeon).", "r²SCAN+rVV10 single point with independent-particle optics, 2 runs (20 atoms, 81 k-points, spin-polarised): 1.9 min (1 k-point for the optics, 65 empty bands) and 30 min (130 empty bands, k·p interpolation between the k-points) on 16 vCPUs (Intel Xeon).", "Together these used 13 vCPU-hours."]}}